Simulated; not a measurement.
{"formula": "C5H4ClNO", "space_group": "Fdd2", "property": "refractive index and optical absorption", "method": {"name": "r²SCAN+rVV10 by independent particles, moved to HSE06's gap, without excitons, local fields, phonons or spin–orbit coupling", "program": "dft", "known_error": "In our tests on three crystals of molecules or rare-gas atoms the refractive index was 6 to 9% too high, partly because their relaxed cells are denser than the measured ones."}, "notes": ["Local fields, which are strong in a molecule or a molecular ion, would lower the index most along its bonds, and can halve the birefringence, though they hardly changed a carbonate's.", "The onsets rest on HSE06's gap, which is too narrow in such crystals, and leave out excitons, which lower a real edge and so take back much of that error, or reverse it. In our two tests, that gap lay 0.3 and 0.4 eV above the measured edge of absorption.", "Coordinates of k are in the reciprocal axes of the conventional cell.", "The remaining notes are on the crystal's structure and ground state.", "In a crystal of molecules, the gap in r²SCAN+rVV10 was typically 35 to 45% narrower than by G₀W₀ in our tests."], "values": {"refractive_index_at_long_wavelengths": 1.79, "electronic_permittivity": 3.2, "refractive_index_at_589_nm": 1.84, "refractive_index_at_589_nm_by_polarisation": {"along a": 1.9, "along b": 1.99, "along c": 1.59}, "birefringence_at_long_wavelengths": 0.351, "birefringence_at_589_nm": 0.4, "abbe_number": 21, "onset_of_direct_absorption_at_1_per_μm_eV": 4.31, "onset_above_band_gap_eV": 0.06, "onset_of_direct_absorption_at_10_per_μm_eV": 4.4, "direct_absorption_at_589_nm_per_μm": 0, "efficiency_of_an_ideal_solar_cell_0.5_μm_thick_by_direct_absorption_percent": 0.0}, "structure": {"cell": {"a": 22.896, "b": 25.081, "c": 3.642}, "sites": [["C", "16b", 0.0417, 0.1976, -0.0094], ["C", "16b", 0.0643, 0.1157, 0.2278], ["C", "16b", 0.0995, 0.2135, 0.0019], ["C", "16b", 0.1089, 0.4281, 0.3825], ["C", "16b", 0.1243, 0.1273, 0.25], ["H", "16b", 0.0072, 0.2233, 0.8889], ["H", "16b", 0.0472, 0.3522, 0.6206], ["H", "16b", 0.0631, 0.4392, 0.3971], ["H", "16b", 0.1117, 0.253, 0.9097], ["O", "16b", 0.0896, 0.3407, 0.6329], ["N", "16b", 0.0247, 0.1492, 0.104], ["Cl", "16b", 0.0402, 0.0535, 0.37]], "relaxed_in": "r²SCAN+rVV10", "starting_structure": "a measured one from the Crystallography Open Database"}, "ground_state": {"method": "r²SCAN+rVV10", "program": "dft", "energy_above_hull_meV_per_atom": 316, "magnetic_order": "none"}, "notes_on_the_results": {"notes": ["Every transition is moved up by 0.85 eV, which makes the least direct gap 4.31 eV, as in HSE06. The band gap in HSE06 is 4.24 eV, and without phonons nothing is absorbed between the two.", "The transition across r²SCAN+rVV10's least direct gap, at the zone-boundary point k = (0.5, 0.5, 0.5), is weak: its Kane energy 2|p|²/m is 0.44 eV, as a mean over polarisations (0.00 along a, 1.3 along b and 0.01 along c). The first transition at that point whose mean Kane energy is 1 eV or more lies 1.16 eV higher. But absorption is strong just above that gap, so the transition across the least direct gap doesn't describe the edge.", "Some polarisation reaches 1 per μm at 4.31 eV, and at 4.42 eV all of them do, a spread of 0.11 eV. By axis, it is first reached at 4.42 eV along a, 4.31 eV along b and 4.37 eV along c.", "Up to 11 eV, the mean ε₂, smoothed by 0.1 eV, has 6 peaks, of which the lowest in energy and the most prominent are 3.2 at 4.8 eV, 5.8 at 5.7 eV, 3.7 at 7.1 eV and 2.1 at 8.5 eV.", "The remaining notes are on the crystal's structure and ground state.", "Its volume ends 6% smaller than in the measured structure from which it began. The calculation leaves out thermal and zero-point expansion."]}, "run_times": {"this_property": ["HSE06 single point with band energies (48 atoms, 24 k-points, bands at 1 k-point): 93 s on 32 vCPUs (Intel Xeon).", "r²SCAN+rVV10 single point with independent-particle optics (48 atoms, 40 k-points, 207 bands, k·p interpolation between the k-points): 53 s on 16 vCPUs (Intel Xeon).", "r²SCAN+rVV10 single point with independent-particle optics (48 atoms, 40 k-points, 1 k-point for the optics, 69 empty bands): 43 s on 16 vCPUs (Intel Xeon).", "Together these used 75 vCPU-minutes."]}}